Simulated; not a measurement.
{"formula": "Ca5Mg4", "space_group": "C2/m", "property": "Bader charges", "method": {"name": "r²SCAN, with Bader's analysis of the density", "program": "our DFT code", "known_error": "In our tests on over 100 crystals, our DFT code's and VASP's mean charges of an element differed by 0.01 e in the median, and by about 0.3 e at most, in perchlorates, where our DFT code's match a calculation with all the electrons."}, "notes": ["Sites are numbered by element in the order of the structure's list, and are given only where an element's atoms differ by 0.05 e or more.", "A Bader charge is not an oxidation state: in a salt it's usually smaller, and in an alloy it also counts how the atoms share the space.", "Our own script averages the atoms' charges, and gives any maximum of the density on a bond between two like atoms of a non-metal or metalloid to those atoms.", "Electrons between the atoms, as in an electride, count as an atom's unless the density has a maximum there."], "structure": {"cell": {"a": 12.21, "b": 5.747, "c": 10.281, "beta": 124.89}, "sites": [["Ca", "2a", 0, 0, 0], ["Ca", "4i", 0.1261, 0, 0.4433], ["Ca", "4i", 0.2442, 0, 0.8768], ["Mg", "4i", 0.3554, 0, 0.3477], ["Mg", "4i", 0.464, 0, 0.7687]], "relaxed_in": "r²SCAN", "starting_structure": "a calculated one from the Alexandria database"}, "values": {"mean_charges_e": {"Ca": 1.14, "Mg": -1.43}, "charges_of_unlike_sites_e": {"Mg1": -1.26, "Mg2": -1.6}, "mean_basin_volumes_Å3": {"Ca": 20.0, "Mg": 48.9}}, "ground_state": {"method": "r²SCAN", "program": "our DFT code", "energy_above_hull_meV_per_atom": 47, "magnetic_order": "none"}, "run_times": {"this_property": ["Our DFT code, r²SCAN single point with Bader charges (9 atoms, 324 k-points): 11 s on 16 vCPUs (AMD EPYC)."]}}